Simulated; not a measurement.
{"formula": "AlP", "space_group": "F-43m", "property": "the optical frequencies, with the atoms that move in each", "method": {"name": "lattice dynamics at Γ, starting from the crystal as relaxed in HSE06", "program": "our DFT code", "run_in": "HSE06", "as_run": ["Our DFT code calculated the vibrations at Γ by perturbation theory in HSE06, for the relaxed crystal."], "in_general": "The harmonic frequencies at the zone centre of the primitive cell are calculated in the ground state's own method and magnetic order, for a metal or an insulator. They leave out the longitudinal shift, anharmonicity and the rest of the zone, so they can't show that a crystal is stable. Against 15 or more crystals' measurements, r²SCAN's and HSE06's highest frequency was typically 2 or 3% off, more if soft. Our DFT code gives the force constants, or VASP the forces on displaced atoms, from which our own scripts take them. The scripts impose the crystal's symmetry and the acoustic sum rule, and find the modes."}, "notes": ["Our DFT code calculated the vibrations at Γ by perturbation theory in HSE06, for the relaxed crystal."], "values": {"lowest_optical_vibration_at_Γ_in_cm⁻¹": 443, "highest_vibration_at_Γ_without_the_longitudinal_shift_in_cm⁻¹": 443}, "structure": {"cell": {"a": 5.479}, "sites": [["Al", "4a", 0, 0, 0], ["P", "4c", 0.25, 0.25, 0.25]], "relaxed_in": "HSE06", "starting_structure": "a measured one from the Crystallography Open Database"}, "notes_on_the_results": {"notes": ["Optical vibrations at Γ in cm⁻¹: 443 (×3). Its kinetic energy is 53% Al and 47% P. In a polar crystal these are the transverse frequencies.", "Each element's frequency in cm⁻¹, if one of its atoms moved in every primitive cell, all in step, with the other atoms held, as a root mean square over sites and directions: Al 324 and P 302. That leaves out the forces between an atom and its own copies, the nearest 3.9 Å away, so an atom that moved alone could be far faster. The root mean square of all the frequencies at Γ, with the three acoustic ones as zero, is 313 cm⁻¹."]}, "run_times": {"this_calculation": ["Our DFT code, HSE06 DFPT Γ-point phonons with their ground state (2 atoms, 6×6×6 k-mesh): 55 s on 16 vCPUs (Intel Xeon)."]}}